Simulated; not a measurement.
{"formula": "BaCo3(P2O7)2", "space_group": "P2_1/c", "property": "lattice thermal conductivity", "of": {"temperature_K": 600}, "method": {"name": "the phonons' Boltzmann equation with three-phonon, four-phonon and isotope scattering but none by spins, and wave-like tunnelling between branches, on forces from r²SCAN+U", "program": "The DFT code, phono3py 4.13 and FourPhonon 1.3, with our own scripts for the force constants", "known_error": "In our test of r²SCAN near 300 K on 7 crystals with such strongly damped phonons, it was typically a factor of 1.4 from the measured value, and mostly too low. None of those was a metal or a magnet, or held hydrogen."}, "notes": ["Those differ slightly, which adds to the error of any difference between the runs, and can by itself fail a check.", "The conductivity is a mean over directions, for the perfect lattice as it is at 0 K, whether or not that survives to this temperature.", "The force constants were fitted to the forces in 70 randomly displaced supercells, with Born charges found by perturbation theory with PBEsol+U, on the crystal as relaxed in that, with a U of 3.32 eV on Co.", "The forces are those of the antiferromagnetic state that was calculated, at 0 K. Heat that the spins carry is left out, and so is their scattering of phonons. That scattering would lower the lattice's part, above all where the spins are disordered. In our test at 300 K, MnF₂, MnO and MnTe, and NiO and Fe₂O₃ with a U, came out at 0.7 to 1.4 times their measured conductivities, but Cr₂O₃ at 3.4 times.", "The strongest bonds set the cubic forces' share, which says little of a loosely held atom.", "The carriers' medians are weighted by the heat that each mode carries, and that of the free path needn't be the product of the other two. These medians follow whichever modes still carry the heat, so more scattering can raise them.", "Branches are counted from the lowest at each wavevector.", "The phonons' mesh has 125 wavevectors, and a listed mode's share of the heat is that of all its equivalent wavevectors together. The modes nearest Γ also stand for the longer waves that the mesh misses, so their shares, and those of the lowest frequencies, depend on the mesh.", "Tunnelling between branches is in the conductivity, and is left out of the shares of the heat and of the medians.", "An element's sites are numbered in the order in which the structure lists them.", "The heat capacity and the diffusivity too are the vibrations' alone.", "Wavevectors q are in the reciprocal axes of the conventional cell.", "The remaining notes are on the crystal's structure and ground state.", "In our tests on oxides, the gap in r²SCAN with a U missed measured ones by 0.5 eV on average, and was about as often too wide as too narrow.", "r²SCAN+U can choose the wrong magnetic order, or give one to a crystal that really has none."], "caution": "Some of these results are doubtful; see the notes after them.", "values": {"conductivity_W_per_m_K": 1.5, "conductivity_by_axis_W_per_m_K": {"a": 1.7, "b": 1.3, "c": 1.6}, "principal_conductivities_W_per_m_K": [1.3, 1.6, 1.7], "isotopically_pure_conductivity_W_per_m_K": 1.5, "conductivity_in_100_nm_grains_W_per_m_K": 1.4, "conductivity_by_axis_within_one_100_nm_grain_W_per_m_K": {"a": 1.5, "b": 1.2, "c": 1.5}, "frequency_below_which_heat_is_carried_in_100_nm_grains_cm-1": {"50%": 56, "90%": 263}, "percent_of_heat_by_the_lowest_three_branches_in_100_nm_grains": 59, "lattice_thermal_diffusivity_mm2_per_s": 0.52, "isochoric_heat_capacity_MJ_per_m3_K": 2.97, "heat_carriers": {"median_free_path_nm": 14, "median_speed_km_per_s": 2.9, "median_lifetime_ps": 4.3, "percent_of_heat_capacity_that_carries_half_the_heat": 0.36}, "frequency_below_which_heat_is_carried_cm-1": {"50%": 55, "90%": 221}, "percent_of_heat_by_frequency_cm-1": {"0 to 100": 77, "100 to 200": 11, "200 to 300": 4, "300 to 400": 1, "400 to 500": 1, "500 to 600": 1, "over 600": 5}, "percent_of_heat_by_branch": {"1": 20, "2": 28, "3": 17, "4": 3, "5": 4, "6": 2, "7 to 132": 26}, "modes_that_carry_the_most_heat": [{"branch": 3, "at": "q = (0, 0, 1/5)", "equivalent_wavevectors": 2, "frequency_cm-1": 51, "speed_km_per_s": 6.4, "lifetime_ps": 6.8, "percent_of_heat": 5.7}, {"branch": 3, "at": "q = (1/5, 0, −1/5)", "equivalent_wavevectors": 2, "frequency_cm-1": 58, "speed_km_per_s": 5.6, "lifetime_ps": 4.5, "percent_of_heat": 3.6}, {"branch": 2, "at": "q = (1/5, 0, −1/5)", "equivalent_wavevectors": 2, "frequency_cm-1": 32, "speed_km_per_s": 3.2, "lifetime_ps": 13, "percent_of_heat": 3.5}, {"branch": 1, "at": "q = (0, 1/5, 1/5)", "equivalent_wavevectors": 4, "frequency_cm-1": 37, "speed_km_per_s": 3.1, "lifetime_ps": 8.6, "percent_of_heat": 3.4}, {"branch": 2, "at": "q = (0, 1/5, 1/5)", "equivalent_wavevectors": 4, "frequency_cm-1": 39, "speed_km_per_s": 3.2, "lifetime_ps": 7.2, "percent_of_heat": 3.0}, {"branch": 2, "at": "q = (0, 1/5, 0)", "equivalent_wavevectors": 2, "frequency_cm-1": 29, "speed_km_per_s": 3.3, "lifetime_ps": 11, "percent_of_heat": 3.0}, {"branch": 3, "at": "q = (1/5, 0, 0)", "equivalent_wavevectors": 2, "frequency_cm-1": 55, "speed_km_per_s": 5.0, "lifetime_ps": 4.6, "percent_of_heat": 2.9}, {"branch": 2, "at": "q = (1/5, 0, 0)", "equivalent_wavevectors": 2, "frequency_cm-1": 33, "speed_km_per_s": 3.3, "lifetime_ps": 10, "percent_of_heat": 2.8}], "heat_capacity_weighted_anharmonic_linewidth_percent_of_frequency": 4.2, "cubic_forces_at_classical_thermal_displacements_percent_of_harmonic": 19, "four_phonon_percent_of_heat_carrying_phonons_scattering": 13, "tunnelling_percent_of_conductivity": 38}, "structure": {"cell": {"a": 7.598, "b": 7.847, "c": 9.68, "beta": 112.83}, "sites": [["Ba", "2a", 0, 0, 0], ["Co", "2b", 0.5, 0, 0], ["Co", "4e", 0.3158, 0.123, 0.4739], ["P", "4e", 0.1103, 0.0478, 0.6991], ["P", "4e", 0.3996, 0.703, 0.1964], ["O", "4e", 0.0897, 0.5076, 0.8105], ["O", "4e", 0.1265, 0.165, 0.5812], ["O", "4e", 0.1926, 0.6358, 0.1792], ["O", "4e", 0.2343, 0.1106, 0.8586], ["O", "4e", 0.361, 0.6268, 0.6176], ["O", "4e", 0.4784, 0.5765, 0.1149], ["O", "4e", 0.49, 0.2078, 0.134]], "relaxed_in": "r²SCAN+U (U = 2.3 eV on Co)", "starting_structure": "a measured one from the Crystallography Open Database"}, "ground_state": {"method": "r²SCAN+U", "program": "dft", "energy_above_hull_meV_per_atom": 0, "magnetic_order": "antiferromagnetic"}, "notes_on_the_results": {"notes": ["The direction of the lowest principal value lies along b.", "The conductivity would be 11% higher without four-phonon scattering, and unchanged in the relaxation-time approximation.", "Our own correction for the longest sound waves, which phono3py's mesh samples poorly, gives 13% of the conductivity.", "The grains' walls are taken to scatter every phonon. The conductivity in grains includes 0.58 W/(m K) of tunnelling, which was calculated again with the walls' scattering added to the modes' widths. The values by axis within one grain include tunnelling.", "Tunnelling isn't calculated again for the mean values without four-phonon scattering and with one isotope of each element, but is held at 0.58 W/(m K).", "By the fitted force constants, the lowest optical mode at Γ is 65 cm⁻¹, with 75% of its kinetic energy on Ba and 12% on O; and the lowest mode of the waves that double the cell, at q = (0, 0, 1/2), is 51 cm⁻¹, moving the atoms mostly along b, with 43% of its kinetic energy on Ba, 23% on O, 21% on Co (18% on Co2) and 12% on P. A mode can be low because its atoms are heavy, so these shares needn't show which atom is held most loosely.", "At 600 K its phonons are strongly damped. Heat then also shifts their frequencies, which is left out, and can change the value by a third or more.", "A separate calculation of its harmonic spectrum, by frozen waves, found no imaginary mode at its own wavevectors."]}, "run_times": {"this_property": ["Drawing of randomly displaced supercells: 7 s on 4 vCPUs (AMD EPYC).", "r²SCAN+U single point, 57 runs (spin-polarised): from 78 s (132 atoms, 2 k-points) to 16 min (220 atoms, 4 k-points) on 16 vCPUs, summing to 5.4 h.", "r²SCAN+U single point, 13 runs (spin-polarised): from 7 s (132 atoms, 4 k-points) to 20 s (220 atoms, 6 k-points) on one H100 GPU, summing to 2.4 min.", "r²SCAN+U single point, 2 runs (132 atoms, spin-polarised): 3.6 min (2 k-points) and 18 min (4 k-points) on 4 vCPUs.", "r²SCAN+U single point, 2 runs (spin-polarised): 2.0 min (176 atoms, 2 k-points) and 2.9 min (132 atoms, 4 k-points) on one H100 GPU.", "PBEsol+U single point, 3 runs (44 atoms, spin-polarised): from 66 s to 3.6 min (both of those: 3×3×3 k-mesh) on 4 vCPUs (Intel Xeon), summing to 7.5 min.", "PBEsol+U search for the lowest filling of the orbitals (44 atoms, 6 k-points, spin-polarised, light settings): 2.1 min on 4 vCPUs (Intel Xeon 6975P-C).", "PBEsol+U relaxation (44 atoms, 3×3×3 k-mesh, spin-polarised, 6 steps): 6 s on one H100 GPU.", "PBEsol+U single point with band energies (44 atoms, 80 k-points, bands at 116 k-points, spin-polarised): 82 s on 16 vCPUs (AMD EPYC).", "PBEsol+U single point with band energies (44 atoms, 80 k-points, bands at 76 k-points, spin-polarised): 6 s on one H100 GPU.", "PBEsol+U DFPT permittivity and Born charges with their ground state (44 atoms, 30 k-points, spin-polarised): 20 min on 16 vCPUs (AMD EPYC).", "phono3py and FourPhonon, phonon Boltzmann transport with three-phonon scattering and randomly sampled four-phonon processes, after a fit of force constants to given forces (44 atoms, 125 three-phonon q-points): 18 min on 16 vCPUs (Intel Xeon).", "Together these used 99 vCPU-hours and 7.5 min of an H100."]}}